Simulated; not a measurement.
{"formula": "Nb3Rh", "space_group": "Pm-3n", "property": "orbital make-up of the electronic states", "method": {"name": "r²SCAN, with Löwdin's projections of the states", "program": "our DFT code", "known_error": "In our tests on 61 crystals, our DFT code and VASP agreed within 0.05 eV on a centre and 1 point on a share nine times in ten, but another choice of orbitals often changes a share by 10 to 60% of itself, and typically moves a centre by 0.1 eV, or by 0.3 for an early metal's d and 0.7 for a metal's p."}, "notes": ["Our DFT code projects the states on free atoms' orbitals, made orthogonal by Löwdin's method, and our own script averages over energy, so counts and shares are approximate.", "A shell's centre is the mean energy of the middle 80% of its filled states, over all its element's atoms, and its marks are the means around their 10% and 90% points. Its count includes its share of the bonds, so a formally empty shell has one too.", "Energies are from the Fermi level, and states are counted down to −12 eV, or −17 for Nb 4d. A shell may have gaps between its marks, so its centre is a mean and needn't be a level. Weight in a distant band can pull a mark far out, and the centre too.", "Densities of states are of both spins, and are converged to about 5%, except beside narrow peaks and in dips. Those at the Fermi level are averaged over about 0.1 eV, so beside a steep edge they take in its tail.", "The rest of the states lies in shells that aren't named, such as most elements' outer s, or in no orbital, as between the atoms. Most metals' empty p shells aren't projected on, so their neighbours' counts and shares take in part of that weight."], "values": {"filled_shells": {"Nb 4d": {"electrons_per_atom": 4.2, "centre_eV": -2.29, "lower_mark_eV": -4.3, "upper_mark_eV": -0.6}, "Rh 4d": {"electrons_per_atom": 8.1, "centre_eV": -3.26, "lower_mark_eV": -4.4, "upper_mark_eV": -1.4}}, "states_at_the_fermi_level_per_eV_per_atom": 0.56, "mean_states_per_eV_per_atom_in_ranges_from_the_fermi_level": {"−1.5 to 0 eV": 0.97, "−0.3 to 0 eV": 0.57, "0 to 0.3 eV": 0.8, "0 to 1.5 eV": 0.95}, "shares_at_the_fermi_level_percent": {"Nb 4d": 74, "Rh 4d": 18, "the rest": 8}, "states_at_the_fermi_level_per_eV_per_atom_of_its_element": {"Nb 4d": 0.55, "Rh 4d": 0.39}}, "structure": {"cell": {"a": 5.149}, "sites": [["Nb", "6c", 0.25, 0, 0.5], ["Rh", "2a", 0, 0, 0]], "relaxed_in": "r²SCAN", "starting_structure": "a measured one from the Crystallography Open Database"}, "ground_state": {"method": "r²SCAN", "program": "our DFT code", "energy_above_hull_meV_per_atom": 0, "magnetic_order": "none"}, "notes_on_the_results": {"notes": ["Within 1.5 eV of the Fermi level the density of states, per eV and atom and averaged over about 0.1 eV, is highest (1.69) at +0.40 eV. It stays above half of that from +0.18 to +1.03 eV. Within 1.5 eV of the Fermi level it is lowest (0.45) at +1.45 eV."]}, "run_times": {"this_property": ["Our DFT code, r²SCAN single point with density of states (8 atoms, 7×7×7 k-mesh, 13×13×13 k-mesh for the density of states): 13 s on 4 vCPUs (AMD EPYC)."]}}